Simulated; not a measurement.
{"formula": "Hf2Ga3", "space_group": "P4/m", "property": "electric field gradients and quadrupole couplings", "method": {"name": "r²SCAN", "program": "dft", "known_error": "In our tests on 74 crystals, 83 quadrupole couplings of various elements lay typically 10% from the measured ones, and within 25% four times in five, though small ones can be far off."}, "notes": ["The gradients are for atoms at rest. Vzz is the tensor's principal value of largest size. A coupling is the size of eQVzz/h, for the isotope's tabulated quadrupole moment Q (Stone, IAEA, INDC(NDS)-0833, 2021). A site's number counts its element's sites in the structure's order.", "Spin–orbit coupling is left out, which can move the gradients at and beside Hf. In our tests it moved some heavy elements' by next to nothing, and Bi's in Bi₂Se₃ by over half."], "caution": "Some of these results are doubtful; see the notes after them.", "values": {"sites": {"Hf": {"Vzz_1e21_V_per_m2": -12.8, "asymmetry": 0.56, "isotope": "177Hf", "quadrupole_coupling_size_MHz": 1043, "highest_NQR_line_MHz": 216}, "Ga1": {"Vzz_1e21_V_per_m2": 13.5, "asymmetry": 0.0, "Vzz_axis": "along c", "isotope": "69Ga", "quadrupole_coupling_size_MHz": 56.0, "highest_NQR_line_MHz": 28.0}, "Ga2": {"Vzz_1e21_V_per_m2": -7.75, "asymmetry": 0.0, "Vzz_axis": "along c", "isotope": "69Ga", "quadrupole_coupling_size_MHz": 32.1, "highest_NQR_line_MHz": 16.0}, "Ga3": {"Vzz_1e21_V_per_m2": 8.32, "asymmetry": 1.0, "isotope": "69Ga", "quadrupole_coupling_size_MHz": 34.4, "highest_NQR_line_MHz": 19.8}}}, "structure": {"cell": {"a": 6.551, "c": 4.119}, "sites": [["Hf", "4j", 0.1946, 0.367, 0], ["Ga", "1a", 0, 0, 0], ["Ga", "1d", 0.5, 0.5, 0.5], ["Ga", "4k", 0.1034, 0.6795, 0.5]], "relaxed_in": "r²SCAN", "starting_structure": "a calculated one from the Alexandria database"}, "ground_state": {"method": "r²SCAN", "program": "dft", "energy_above_hull_meV_per_atom": 67, "magnetic_order": "none"}, "notes_on_the_results": {"notes": ["By Löwdin's projections, Ga1's p orbital along the axis of Vzz holds 0.51 electrons, and the two across it 0.76 each on average; Ga2's p orbital along the axis of Vzz holds 0.93 electrons, and the two across it 0.70 each on average; Ga3's p orbital along the axis of Vzz holds 0.63 electrons, and the two across it 0.81 each on average. These counts move charge from anions to cations, so they compare only between sites with like neighbours, and to about 0.03 electron. In our tests such counts followed large changes of a gradient, but not always those of about 10%.", "At Hf, a coarser mesh of k-points may change the gradient by up to a quarter, or by 0.04 × 10²¹ V/m² where it is small.", "Where the asymmetry is near 1, Vzz's sign and axis say little.", "The remaining notes are on the crystal's structure and ground state.", "The crystal lies 67 meV per atom above another structure of this formula, a measured one (COD 1522706) in space group Fdd2."]}, "run_times": {"this_property": ["r²SCAN single point with electric field gradients, 2 runs (10 atoms): 22 s (1,078 k-points) and 48 s (2,268 k-points) on 16 vCPUs (Intel Xeon).", "r²SCAN single point (10 atoms, 504 k-points): 67 s on 4 vCPUs (Intel Xeon).", "Together these used 23 vCPU-minutes."]}}